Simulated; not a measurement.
{"material": "amorphous Hf₄₀Ta₃₅Ba₂₅ oxide", "nominal_atomic_percent": {"Ba": 8.55, "Hf": 13.68, "O": 65.81, "Ta": 11.97}, "how_its_cells_were_made": "The learned potential PET-MAD-S 1.6 cooled 6 melts of about 101 atoms (starting temperature 4500 K) at 98 to 99 K/ps, with its pressure corrected to DFT's, to 45% of their starting temperature, and then to 300 K in a few ps. VASP, in r²SCAN+rVV10 without spin, then relaxed each glass's atoms and volume at 0 K. Springs kept the hot anions from pairing. So fast a quench leaves more disorder than a real glass has, and the composition may really crystallise or unmix.", "cell": "Number 6 of 6. One cell's values scatter about the glass's.", "atoms_in_the_cell": {"Ba": 9, "Hf": 14, "O": 67, "Ta": 12}, "structure": {"method": "A learned potential's quench, last relaxed in r²SCAN+rVV10 by our DFT code.", "cubic_cell_side_angstrom": 11.602, "positions_angstrom": {"Ba": [[4.7, 7.0, 0.81], [8.76, 0.44, 10.4], [10.11, 6.42, 2.68], [9.89, 4.12, 10.08], [2.34, 3.7, 0.57], [7.81, 10.12, 2.96], [9.44, 8.67, 7.21], [10.69, 4.85, 6.05], [2.81, 4.93, 8.35]], "Hf": [[5.28, 1.44, 2.52], [5.1, 11.59, 11.48], [5.7, 3.38, 10.84], [0.91, 0.02, 10.72], [6.6, 9.09, 9.72], [8.45, 2.67, 3.87], [5.05, 8.0, 6.83], [2.62, 2.29, 4.59], [0.44, 7.01, 10.02], [8.97, 7.68, 11.14], [10.91, 0.62, 4.39], [11.26, 9.55, 1.13], [3.14, 10.72, 6.52], [1.94, 0.2, 2.16]], "O": [[1.57, 10.25, 0.66], [2.54, 7.61, 10.21], [10.8, 10.33, 5.04], [9.23, 3.73, 2.42], [4.82, 2.03, 0.61], [0.46, 7.25, 7.99], [8.73, 5.72, 0.5], [1.51, 5.6, 5.96], [9.93, 2.33, 5.29], [4.79, 2.24, 4.79], [6.94, 7.59, 10.98], [0.38, 5.01, 3.54], [2.14, 7.56, 4.4], [7.18, 5.83, 2.87], [10.0, 6.7, 9.69], [11.11, 0.86, 6.72], [3.96, 11.19, 1.81], [7.43, 1.64, 5.87], [1.63, 9.49, 6.07], [8.15, 6.06, 7.08], [3.23, 11.56, 10.29], [4.43, 2.88, 7.78], [1.78, 2.56, 6.4], [8.74, 11.23, 7.51], [5.29, 1.52, 9.88], [11.49, 3.55, 8.04], [6.23, 4.0, 6.47], [10.77, 11.05, 11.5], [6.48, 0.19, 1.31], [3.1, 4.22, 4.3], [6.54, 10.96, 10.25], [2.69, 5.88, 2.06], [3.92, 9.52, 8.25], [11.38, 7.81, 5.34], [8.41, 4.52, 4.85], [3.19, 7.34, 7.12], [8.85, 2.32, 8.38], [0.78, 5.2, 10.45], [1.37, 1.29, 0.61], [7.79, 3.05, 0.03], [4.47, 9.47, 5.47], [4.63, 9.43, 11.01], [3.24, 1.84, 2.67], [5.3, 8.8, 2.78], [2.24, 2.43, 9.24], [11.43, 1.16, 9.46], [7.0, 4.28, 9.39], [5.64, 11.43, 3.83], [0.13, 8.3, 2.71], [2.24, 0.33, 7.86], [1.23, 9.9, 9.6], [8.6, 9.2, 9.83], [6.74, 2.84, 2.82], [4.8, 0.51, 7.2], [9.18, 0.8, 3.4], [3.04, 0.28, 4.99], [5.89, 4.67, 0.83], [5.77, 6.71, 5.5], [11.24, 7.89, 0.0], [0.94, 1.52, 3.69], [8.5, 7.56, 4.62], [4.13, 4.37, 10.45], [0.05, 10.89, 2.8], [9.24, 8.86, 1.23], [6.62, 8.78, 7.75], [5.34, 6.42, 8.25], [2.34, 9.98, 3.43]], "Ta": [[5.62, 2.13, 6.38], [7.68, 4.37, 1.37], [9.12, 1.29, 6.93], [0.7, 1.92, 7.88], [0.63, 9.26, 4.22], [7.39, 6.12, 4.7], [4.33, 10.1, 3.55], [3.02, 9.39, 9.9], [1.46, 7.43, 6.39], [2.06, 5.69, 3.78], [3.72, 1.34, 8.77], [6.68, 5.22, 7.83]]}}, "density": {"method": "The volume that VASP's r²SCAN+rVV10 gave after the learned potential's quench.", "known_error": "It was 4% from the measured density (root mean square) in 45 oxide glasses and dense films.", "g_per_cm3": 7.42}, "thermal_conductivity": {"method": "Calculated by the harmonic theory of Allen and Feldman, in r²SCAN+rVV10 without spin, by our plane-wave PAW DFT code. That relaxed the cell's atoms again at its volume, to 0.003 eV/Å, and found its force constants by perturbation theory, at 500 eV and Γ. They were interpolated to 4×4×4 wavevectors, with the long-ranged forces of the Born charges. A mode's diffusivity sums its couplings to the others by the heat flux, and we gave that sum's delta function a Gaussian's standard deviation of 0.97 meV, which is four spacings of the lower half of the modes. The modes have Bose–Einstein statistics, and the structure is frozen at every temperature. Anharmonicity, the long free paths of sound waves, any electrons' heat and a film's interfaces are left out.", "known_error": "It usually reads low, and it failed its check on films. For about 55 bulk oxide glasses at room temperature, it gave a median 0.8 of the measured value, and 0.65 to 1.1 for eight in ten. About a quarter of those were measured as diffusivities, which we multiplied by our own heat capacities. For 19 oxide and nitride films the median was 0.8 too, but that range was 0.5 to 1.6, and it predicted the changes between one laboratory's films no better than assuming none. In–Zn and In–Ga–Zn oxides read 0.45 to 0.75, and no oxide of Hf or Zr could be checked. Other temperatures are nearly unchecked, and the cold values can be much lower still, as Si₃N₄'s was at 100 K.", "at_300_k_w_per_m_k": 0.538, "along_x_y_and_z_at_300_k_w_per_m_k": [0.538, 0.499, 0.578], "by_temperature_w_per_m_k": {"100 K": 0.312, "150 K": 0.395, "200 K": 0.458, "250 K": 0.504, "300 K": 0.538, "400 K": 0.582, "500 K": 0.608, "600 K": 0.623}}, "dielectric_response": {"method": "Perturbation theory in r²SCAN+rVV10 by our DFT code, on a shifted 2×2×2 mesh, with the ions' part from the harmonic modes at Γ. One soft mode can dominate that part in a cell.", "known_error": "These weren't themselves checked against measurements. In 356 oxide cells both constants were a median 2% above those of a method in VASP, whose static constant erred by about 25% against measured oxides. That one was 1.6 to 1.8 times too high for five of nine films with much La or Zr, and only 0.4 to 0.6 of the four highest measured constants, those of Nb₂O₅, SrTa₂O₆, LaLuO₃ and a bismuth borate.", "electronic_dielectric_constant": 3.74, "static_dielectric_constant": 15.8, "mean_born_charges_e": {"Ba": 2.86, "Hf": 4.78, "O": -2.29, "Ta": 5.09}}, "run_times": ["r²SCAN+rVV10 relaxation, perturbation theory with a field and Allen–Feldman sums in our DFT code (102 atoms): 922 s on 16 vCPUs (AMD EPYC)."]}